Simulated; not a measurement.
{"formula": "K2AuBi", "space_group": "Cmcm", "property": "lattice thermal conductivity", "of": {"temperature_K": 600}, "method": {"name": "the phonons' Boltzmann equation with three-phonon, four-phonon and isotope scattering, and wave-like tunnelling between branches, on forces from r²SCAN+rVV10", "program": "The DFT code, phono3py 4.13 and FourPhonon 1.3, with our own scripts for the force constants", "known_error": "In our tests near 300 K, some in PBEsol, crystals that were too anharmonic for this method or had imaginary modes came out at 0.3 to 4 times the measured value."}, "notes": ["The crystal is taken as perfectly ordered, and any mixing of its elements on one kind of site, as in a solid solution, would usually lower the conductivity, and greatly if their masses differ widely.", "Wavevectors q are in the reciprocal axes of the conventional cell.", "The vibrations are calculated without spin–orbit coupling, which can shift them with such heavy atoms.", "The remaining notes are on the crystal's structure and ground state.", "With spin–orbit coupling a gap in r²SCAN+rVV10 is usually too narrow, so it needn't be nearer the real one than the gap without."], "caution": "Some of these results are doubtful; see the notes after them.", "structure": {"cell": {"a": 10.576, "b": 7.872, "c": 6.583}, "sites": [["K", "8g", 0.1702, 0.3214, 0.25], ["Au", "4a", 0, 0, 0], ["Bi", "4c", 0, 0.721, 0.25]], "relaxed_in": "r²SCAN+rVV10", "starting_structure": "a calculated one from the Materials Project"}, "values": {"conductivity_W_per_m_K": null}, "ground_state": {"method": "r²SCAN+rVV10", "program": "dft", "energy_above_hull_meV_per_atom": 0, "magnetic_order": "none"}, "notes_on_the_results": {"notes": ["The conductivity isn't settled, since in displacements as large as thermal motion's at 600 K the cubic forces are 41.7% of the harmonic ones, and we trust force constants of the lattice at rest only up to 30%. The fitted force constants give no imaginary phonon.", "Its phonons' widths are on average 27.5% of their frequencies, counting none as over 100%, where we trust this perturbation theory only up to 8%. Without four-phonon scattering, whose calculated rates are unsure once they are so high, the mean width would be 11.2%. The solution itself came to 0.24 W/(m K), as a mean over directions. That and the figures below may be far off, and count as no values. In our tests, crystals that were too anharmonic mostly came out at 0.4 to 0.9 times their measured conductivities, but CuI at 4 times. The force constants were fitted to the forces in 140 randomly displaced supercells, with Born charges found by perturbation theory with r²SCAN.", "By direction, the solution came to 0.23 W/(m K) along a, 0.25 along b and 0.26 along c.", "The heat capacity is 1.20 MJ/(m³ K). In displacements as large as classical thermal motion's, the cubic forces are 42% of the harmonic ones. The strongest bonds set that figure, which says little of a loosely held atom. Over all the modes, most of which carry little heat, the phonons' widths are on average 27.5% of their frequencies, and would be 11.2% without four-phonon scattering. Four-phonon collisions make 36% of the scattering of those that carry the heat.", "Half of the heat is carried by phonons below 13 cm⁻¹, and nine tenths below 103, in a spectrum that reaches 160. Half is carried by free paths of over 13 nm, in modes that hold 0.26% of the heat capacity. Half is carried by phonons that are faster than 1.2 km/s, and half by those that live longer than 8.5 ps. These medians follow whichever modes still carry the heat, so more scattering can raise them.", "By frequency, in steps of 20 cm⁻¹ from zero, the shares of the heat are 65, 6, 6, 3, 9, 6 and 3%, with 2% above 140. By branch, counted from the lowest at each wavevector, the first 6 carry 24, 27, 17, 1, 1 and 3%, and the other 18 together 27%.", "These are the 8 modes with the largest shares of the heat on this mesh of 1,386 wavevectors, each with its number of equivalent wavevectors, its frequency, speed and lifetime, and their joint share: branch 2 at q = (1/7, 1/9, 1/11), ×8, 12 cm⁻¹, 1.6 km/s, 19 ps, 4.9%; branch 3 at q = (1/7, 0, 0), ×2, 11 cm⁻¹, 2.4 km/s, 26 ps, 4.4%; branch 2 at q = (0, 1/9, 0), ×2, 7 cm⁻¹, 1.5 km/s, 50 ps, 3.8%; branch 1 at q = (1/7, 0, 1/11), ×4, 8 cm⁻¹, 1.4 km/s, 30 ps, 3.3%; branch 2 at q = (0, 0, 1/11), ×2, 7 cm⁻¹, 1.5 km/s, 44 ps, 3.3%; branch 1 at q = (1/7, 1/9, 0), ×4, 9 cm⁻¹, 1.4 km/s, 29 ps, 3.0%; branch 3 at q = (1/7, 1/9, 0), ×4, 14 cm⁻¹, 2.0 km/s, 13 ps, 2.8%; branch 2 at q = (1/7, 0, 1/11), ×4, 9 cm⁻¹, 1.4 km/s, 24 ps, 2.5%. The modes nearest Γ also stand for the longer waves that the mesh misses, so their shares, and those of the lowest frequencies, depend on the mesh. The four-phonon rates are sampled at random, so the lifetime and share of a mode that is scattered mostly that way can be far off.", "It would be 72% higher without four-phonon scattering, the same with one isotope of each element, and the same by relaxation times, which treat every collision as resisting the flow. Tunnelling between modes gives 48% of it, or 0.12 W/(m K), which is left out of the shares of the heat above. Our own correction for the longest sound waves, which phono3py's mesh samples poorly, gives 9% of the conductivity. In grains of 100 nm, whose walls scatter every phonon, it is 0.22 W/(m K), or 92% as much. That includes 0.12 W/(m K) of tunnelling, which was calculated again with the walls' scattering added to the modes' widths. Of the heat in those grains, tunnelling aside, half is carried below 17 cm⁻¹ and nine tenths below 107, and the lowest three branches carry 61%. With tunnelling, the conductivity within such a grain is 0.20 W/(m K) along a, 0.23 along b and 0.23 along c. Tunnelling isn't calculated again for the mean values without four-phonon scattering and with one isotope of each element, but is held at 0.12 W/(m K).", "By the fitted force constants, the lowest optical mode at Γ is 24 cm⁻¹, with 79% of its kinetic energy on Au and 16% on Bi; and the lowest mode of the waves that double the cell, at q = (1/2, 1/2, 1/2), is 17 cm⁻¹, with 49% of its kinetic energy on Au and 45% on Bi. Under 40 cm⁻¹ the fit can be off by tens of cm⁻¹, and can hide a weak instability. A mode can be low because its atoms are heavy, so these shares needn't show which atom is held most loosely.", "At 600 K its phonons are strongly damped. Heat then also shifts their frequencies, which is left out, and can change the value by a third or more.", "A separate calculation of its harmonic spectrum, by frozen waves, found no imaginary mode at its own wavevectors.", "The remaining notes are on the crystal's structure and ground state.", "Spin–orbit coupling narrows the gap in r²SCAN+rVV10 little, if at all. In our tests on such compounds of Pb, Bi or Po, that gap was typically 20 to 30% narrower than HSE06's, which may itself be too wide."]}, "run_times": {"this_property": ["Drawing of randomly displaced supercells: 1 s on 4 vCPUs (Intel Xeon).", "r²SCAN+rVV10 single point, 122 runs: from 9 s (24 atoms, 12 k-points) to 34 s (40 atoms, 2×2×2 k-mesh) on 16 vCPUs, summing to 31 min.", "r²SCAN+rVV10 single point, 22 runs (24 atoms): from 22 s (2×2×2 k-mesh) to 33 s (9 k-points) on 4 vCPUs (AMD EPYC), summing to 9.3 min.", "r²SCAN DFPT permittivity and Born charges with their ground state (8 atoms, 105 k-points, further k-points of its own for the field's response): 35 s on 16 vCPUs (AMD EPYC).", "phono3py and FourPhonon, phonon Boltzmann transport with three-phonon scattering and randomly sampled four-phonon processes, after a fit of force constants to given forces (8 atoms, 1,386 three-phonon q-points): 4.5 min on 16 vCPUs (Intel Xeon).", "Together these used 10 vCPU-hours."]}}